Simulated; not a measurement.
{"material": "amorphous In₈₀W₂₀ oxide", "nominal_atomic_percent": {"In": 28.57, "O": 64.29, "W": 7.14}, "how_its_cells_were_made": "The learned potential PET-MAD-S 1.6 cooled 6 melts of about 98 atoms (starting temperature 3100 to 3600 K) at 69 to 210 K/ps, with its pressure corrected to DFT's, to 45% of their starting temperature, and then to 300 K in a few ps. VASP, in r²SCAN+rVV10 without spin, then relaxed each glass's atoms and volume at 0 K. Springs kept the hot anions from pairing. So fast a quench leaves more disorder than a real glass has, and the composition may really crystallise or unmix.", "cell": "Number 5 of 6. One cell's values scatter about the glass's.", "atoms_in_the_cell": {"In": 28, "O": 63, "W": 7}, "structure": {"method": "A learned potential's quench, last relaxed in r²SCAN+rVV10 by our DFT code.", "cubic_cell_side_angstrom": 11.049, "positions_angstrom": {"In": [[3.72, 3.86, 8.15], [1.18, 0.63, 0.12], [9.63, 5.86, 1.47], [5.78, 2.81, 5.99], [0.76, 5.79, 6.74], [8.88, 3.59, 6.13], [0.22, 7.57, 4.19], [4.44, 10.19, 10.87], [7.15, 5.98, 3.99], [4.94, 7.64, 2.45], [6.89, 2.38, 8.89], [4.22, 6.64, 10.48], [10.89, 1.32, 3.62], [0.47, 9.84, 6.55], [5.43, 10.57, 4.31], [9.88, 2.52, 0.58], [9.69, 0.12, 8.91], [2.31, 10.04, 3.17], [1.66, 4.41, 10.86], [6.51, 6.16, 7.57], [4.54, 2.43, 0.29], [8.23, 0.49, 5.58], [3.76, 5.69, 5.46], [7.65, 0.09, 0.5], [7.44, 2.74, 3.14], [6.75, 5.13, 0.41], [8.62, 8.33, 6.26], [0.74, 4.52, 3.29]], "O": [[9.15, 9.19, 9.77], [9.22, 2.17, 4.68], [4.09, 9.14, 3.63], [2.18, 2.44, 7.91], [3.17, 0.8, 10.81], [5.22, 4.74, 6.85], [0.37, 4.95, 9.05], [1.58, 8.06, 2.35], [5.03, 6.23, 4.0], [9.24, 8.26, 4.12], [10.62, 7.56, 0.46], [1.66, 5.95, 4.71], [0.63, 0.91, 5.65], [7.68, 6.54, 5.92], [7.35, 8.13, 8.12], [2.13, 6.72, 10.45], [5.69, 0.68, 0.25], [3.61, 4.39, 10.15], [2.98, 3.18, 1.59], [10.8, 7.71, 6.39], [6.66, 10.38, 2.59], [8.04, 6.87, 0.3], [2.29, 8.84, 7.14], [4.38, 9.16, 9.01], [3.86, 8.42, 0.71], [7.82, 4.83, 2.22], [9.26, 4.4, 10.73], [6.6, 9.19, 10.72], [0.77, 5.44, 1.36], [7.84, 0.7, 9.52], [10.15, 0.52, 10.93], [5.03, 5.96, 1.19], [2.69, 5.48, 7.26], [9.24, 6.67, 9.14], [7.25, 9.69, 5.11], [10.15, 2.46, 8.03], [9.39, 10.24, 6.89], [0.51, 3.54, 6.05], [1.0, 9.44, 4.6], [4.77, 7.49, 6.69], [9.84, 5.14, 7.02], [0.58, 0.22, 8.12], [10.19, 5.9, 3.5], [10.51, 3.06, 2.48], [0.71, 2.64, 10.73], [1.07, 0.31, 2.24], [7.63, 2.05, 6.92], [6.1, 6.45, 9.62], [5.3, 2.82, 2.45], [6.4, 1.35, 4.6], [4.56, 10.42, 6.33], [8.15, 1.84, 1.48], [7.89, 4.34, 8.35], [5.04, 2.27, 7.91], [3.68, 0.79, 3.53], [7.22, 4.03, 4.84], [8.84, 9.49, 1.42], [1.41, 9.48, 10.87], [9.25, 10.86, 3.7], [6.2, 3.4, 10.55], [7.03, 7.81, 2.91], [4.1, 3.51, 4.78], [1.82, 2.81, 3.8]], "W": [[1.28, 7.89, 0.56], [4.03, 9.02, 7.27], [0.65, 2.08, 7.11], [3.59, 2.58, 3.26], [9.6, 4.99, 8.95], [8.21, 9.42, 3.07], [7.79, 8.1, 9.94]]}}, "density": {"method": "The volume that VASP's r²SCAN+rVV10 gave after the learned potential's quench.", "known_error": "It was 4% from the measured density (root mean square) in 45 oxide glasses and dense films.", "g_per_cm3": 6.78}, "thermal_conductivity": {"method": "Calculated by the harmonic theory of Allen and Feldman, in r²SCAN+rVV10 without spin, by our plane-wave PAW DFT code. That relaxed the cell's atoms again at its volume, to 0.003 eV/Å, and found its force constants by perturbation theory, at 500 eV and Γ. They were interpolated to 4×4×4 wavevectors, with the long-ranged forces of the Born charges. A mode's diffusivity sums its couplings to the others by the heat flux, and we gave that sum's delta function a Gaussian's standard deviation of 1 meV, which is four spacings of the lower half of the modes. The modes have Bose–Einstein statistics, and the structure is frozen at every temperature. Anharmonicity, the long free paths of sound waves, any electrons' heat and a film's interfaces are left out.", "known_error": "It usually reads low, and it failed its check on films. For about 55 bulk oxide glasses at room temperature, it gave a median 0.8 of the measured value, and 0.65 to 1.1 for eight in ten. About a quarter of those were measured as diffusivities, which we multiplied by our own heat capacities. For 19 oxide and nitride films the median was 0.8 too, but that range was 0.5 to 1.6, and it predicted the changes between one laboratory's films no better than assuming none. In–Zn and In–Ga–Zn oxides read 0.45 to 0.75, and no oxide of Hf or Zr could be checked. Other temperatures are nearly unchecked, and the cold values can be much lower still, as Si₃N₄'s was at 100 K.", "at_300_k_w_per_m_k": 0.65, "along_x_y_and_z_at_300_k_w_per_m_k": [0.669, 0.652, 0.63], "by_temperature_w_per_m_k": {"100 K": 0.393, "150 K": 0.498, "200 K": 0.569, "250 K": 0.617, "300 K": 0.65, "400 K": 0.691, "500 K": 0.714, "600 K": 0.727}}, "dielectric_response": {"method": "Perturbation theory in r²SCAN+rVV10 by our DFT code, on a shifted 2×2×2 mesh, with the ions' part from the harmonic modes at Γ. One soft mode can dominate that part in a cell.", "known_error": "These weren't themselves checked against measurements. In 356 oxide cells both constants were a median 2% above those of a method in VASP, whose static constant erred by about 25% against measured oxides. That one was 1.6 to 1.8 times too high for five of nine films with much La or Zr, and only 0.4 to 0.6 of the four highest measured constants, those of Nb₂O₅, SrTa₂O₆, LaLuO₃ and a bismuth borate.", "electronic_dielectric_constant": 4.22, "static_dielectric_constant": 17.1, "mean_born_charges_e": {"In": 3.36, "O": -2.08, "W": 5.32}}, "notes_on_the_results": {"remarks": ["1 of the 6 melts showed Bragg peaks at first, and ended amorphous only when cooled again, faster."]}, "run_times": ["r²SCAN+rVV10 relaxation, perturbation theory with a field and Allen–Feldman sums in our DFT code (98 atoms): 545 s on 16 vCPUs (AMD EPYC)."]}